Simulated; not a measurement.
{"formula": "SmNiSb2", "space_group": "P4/nmm", "property": "plasma frequency and Fermi velocity", "method": {"name": "r²SCAN", "program": "Our DFT code and BoltzTraP2 26.3.1", "known_error": "In our tests on 28 metals, its plasma frequencies missed the measured ones by 13% in the median and were mostly too high, most of all in the magnets Fe and FeSn, at 1.7 and 2.6 times the measured."}, "notes": ["BoltzTraP2 interpolated the bands from 1771 irreducible k-points. The sums over the Fermi surface are at 300 K, without spin–orbit coupling. The plasma frequency is Drude's, unscreened. All electrons are taken to have one mean free path λ, which isn't calculated. Correlations that make electrons heavier are left out.", "The remaining notes are on the crystal's structure and ground state.", "Sm is calculated as trivalent, with its 4f electrons held in the core, so their moment and levels are left out. Its PAW file is pslibrary's, regenerated with an added f projector that was set by agreement with VASP.", "The ground state's values with spin–orbit coupling are our DFT code's without it, plus the changes that VASP finds in r²SCAN, since our DFT code can't add it with our PAW files that hold 4f electrons in the core."], "structure": {"origin_choice": 2, "cell": {"a": 4.363, "c": 9.65}, "sites": [["Sm", "2c", 0.25, 0.25, 0.2415], ["Ni", "2a", 0.75, 0.25, 0], ["Sb", "2b", 0.75, 0.25, 0.5], ["Sb", "2c", 0.25, 0.25, 0.8675]], "relaxed_in": "r²SCAN", "starting_structure": "a calculated one from the Materials Project"}, "values": {"plasma_frequency_eV": 3.85, "rms_fermi_velocity_1e5_m_per_s": 4.81, "resistivity_times_mean_free_path_1e-16_ohm_m2": 17.8, "lowest_plasma_frequency_eV": 2.34, "highest_plasma_frequency_eV": 4.41, "resistivity_times_mean_free_path_along_best_axis_1e-16_ohm_m2": 14.0, "resistivity_times_mean_free_path_along_worst_axis_1e-16_ohm_m2": 39.5}, "ground_state": {"method": "r²SCAN", "program": "our DFT code", "energy_above_hull_meV_per_atom": 48, "magnetic_order_without_4f_moments": "none"}, "notes_on_the_results": {"notes": ["The plasma frequency is 4.41 eV in the ab plane and 2.34 along c, with a root mean square of 3.85. On their own k-mesh, these sums have 0.56 states per eV and atom at the Fermi level.", "The resistivity times λ is 14.0 × 10⁻¹⁶ Ω m² in the ab plane and 39.5 along c, with a harmonic mean of 17.8."]}, "run_times": {"this_property": ["Our DFT code, r²SCAN single point with band energies, 2 runs (8 atoms, 256 k-points): 22 s (bands at 50 k-points) and 29 s (bands at 126 k-points) on 4 vCPUs (AMD EPYC).", "Our DFT code, r²SCAN single point with band energies, 8 runs (8 atoms, 256 k-points): from 9 s (bands at 288 k-points) to 24 s (bands at 885 k-points) on 16 vCPUs (AMD EPYC), summing to 2.3 min.", "BoltzTraP2, band interpolation and Boltzmann transport, 5 runs (8 atoms, 6 bands): from 4 s (126 irreducible k-points) to 22 s (1,771 irreducible k-points) on 4 vCPUs (Intel Xeon), summing to 45 s.", "Together these used 43 vCPU-minutes."]}}